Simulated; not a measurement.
{"formula": "Rb2Sn(OH)6", "space_group": "R-3", "property": "Bader charges", "method": {"name": "r²SCAN, with Bader's analysis of the density", "program": "our DFT code", "known_error": "In our tests on over 100 crystals, our DFT code's and VASP's mean charges of an element differed by 0.01 e in the median, and by about 0.3 e at most, in perchlorates, where our DFT code's match a calculation with all the electrons."}, "notes": ["A Bader charge is not an oxidation state: in a salt it's usually smaller, and in an alloy it also counts how the atoms share the space.", "Our own script averages the atoms' charges, and gives any maximum of the density on a bond between two like atoms of a non-metal or metalloid to those atoms.", "The values leave out spin–orbit coupling.", "The remaining notes are on the crystal's structure and ground state.", "The gap in r²SCAN is typically 20 to 30% too narrow, by our tests."], "structure": {"cell": {"a": 6.793, "c": 12.818}, "sites": [["Rb", "6c", 0, 0, 0.291], ["Sn", "3a", 0, 0, 0], ["O", "18f", 0.0506, 0.4715, 0.7597], ["H", "18f", 0.0148, 0.5698, 0.8011]], "relaxed_in": "r²SCAN", "starting_structure": "a calculated one, made by putting other elements into a structure from the Materials Project or the Crystallography Open Database and relaxing it with the learned potential PET-OMat"}, "values": {"mean_charges_e": {"Rb": 0.87, "Sn": 2.58, "O": -1.3, "H": 0.58}, "mean_basin_volumes_Å3": {"Rb": 24.2, "Sn": 10.0, "O": 16.5, "H": 2.2}}, "ground_state": {"method": "r²SCAN", "program": "our DFT code", "energy_above_hull_meV_per_atom": 0, "magnetic_order": "none"}, "run_times": {"this_property": ["Our DFT code, r²SCAN single point with Bader charges (15 atoms, 7×7×7 k-mesh): 3 s on 16 vCPUs (AMD EPYC)."]}}